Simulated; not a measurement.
{"what": "The passage of one Ag atom through monolayer 1H-WSe₂ with no defect, at 6% biaxial tension.", "series": ["Metals through monolayer 1H-WSe₂ with no defect, at 6% biaxial tension (the metal changes)", "Ag through monolayer 1H-WSe₂ with no defect, under biaxial tension (the strain changes)"], "method": "Plane-wave PAW DFT in our DFT code, with a smooth cutoff about 450 eV, Gaussian smearing of 0.01 eV, a dipole correction and a search for lower electronic states at each minimum and top. Structures, and every value that names no other method, are from r²SCAN+rVV10 on Γ alone, at its own lattice constant. The values of HSE06+rVV10, rev-vdW-DF2, RPBE are single points at those structures, and not their own minima or saddles. HSE06's rVV10 has our DFT code's own fitted damping. RPBE has no dispersion. Each value under energies includes the change that r²SCAN+rVV10 gave on a Γ-centred 3×3 k-mesh. The periodic cell is neutral, with one guest, and the sheet free-standing, with no substrate, metal film or field. Energies are static, with no zero-point or thermal terms, and with collinear spin and no spin–orbit coupling.", "search": "The learned potential PET-MAD-S 1.6 proposed the structures: it dropped the atom on up to ten spots of each face (or of one, where they're alike) and put it at 16 random places in the sheet, all within 2.6 Å of the cell's middle, and relaxed 5 ways through, of which 1 had its minima relaxed in DFT. The minima and tops given here were then relaxed in r²SCAN+rVV10, with every atom free and the cell fixed, the tops by a climbing elastic band. The atom was also dropped on any of the usual sites that those lacked in r²SCAN+rVV10 itself. The path is the lowest over all those hops, which may be joined through copies by symmetry. Hops that looked far lower than the highest weren't climbed. No path was tried on which the atom stays behind in place of one of the sheet's, so a lower route may exist. The landings and the path were chosen on the coarser k-mesh. In choosing the deepest minimum, one more within 0.15 eV of the lowest was also compared on the finer one.", "lab_check": "The barriers are unchecked, as we found no measured one for a metal's passage through a known opening. Against related measurements, mostly on supported sheets or bulk crystals, r²SCAN+rVV10 missed two of our marks. Taking a top under the free atom's energy plus 0.3 eV as passable, it gave 4 of 5 reported outcomes (3 of them inferred with DFT's help), but not the only one that was blocked, Au at bilayer silica. For K on graphene it gave a binding 46% (0.46 eV) stronger, and a height just over 7% lower, than those on graphite, against marks of 25% and 7%. It met our marks on 6 bond lengths in graphene's holes (1.2% off on average; 4 are EXAFS fits of N-doped carbon powders) and on adatoms' sites and magnetism (5 of 6 right, but not Co's site).", "known_errors": "The search can miss a lower path or minimum. A second one, with other random starts and twice the effort, moved 5 of 58 random cases' barriers by over 0.1 eV: one down by 0.4 eV (53%), and four up by 8 to 14%. Another learned potential led DFT to a barrier over 0.1 eV lower in 2 of 27 (by 4 to 5%), and to such a deeper minimum in 1 of 28 (by 7% of its binding). Cells about twice as large moved 10 barriers by 0.05 eV on average (1.5% of their mean, but 45% of the smallest), and their binding energies by up to 7%, though the cases that depend most on the k-mesh weren't among them. In 4 cases VASP, on the same structures, differed by up to 0.02 eV in the barrier (at most 8%) and up to 0.13 eV in the binding energy (29% of that one).", "definitions": "A minimum counts if the guest has pulled none of the sheet's atoms from its place, or else only where no other was found. A landing is the lowest such one that an atom dropped from that side relaxed into, which can lie within the sheet, or at which the proposed paths stopped at over 2.2 Å from the middle on that side, if the way from there has the same top. A barrier is the path's top over that landing, so it leaves out the energy to get away again afterwards. The binding energy is the free atom's and the empty sheet's, less that of the deepest minimum that counts, which needn't lie on the path. A height is over the sheet's middle plane, as that lies about the atom. The solid metal is fcc Ag.", "doubts": ["Some of these results are doubtful; see the notes after them."], "empty_sheet": {"cell": "W27Se54", "unstrained_lattice_constant_A": 3.299, "faces_are_alike": true, "widest_straight_channel_radius_to_the_nuclei_A": 2.02, "cell_moment_muB": {"r²SCAN+rVV10": 0.0, "HSE06+rVV10": 0.0, "rev-vdW-DF2": 0.0, "RPBE": 0.0}, "highest_filled_and_lowest_empty_level_from_the_upper_vacuum_eV": {"r²SCAN+rVV10": [-5.33, -4.56], "HSE06+rVV10": [-5.57, -4.47]}}, "free_atom_moment_muB": {"r²SCAN+rVV10": 1.0, "HSE06+rVV10": 1.0, "rev-vdW-DF2": 1.0, "RPBE": 1.0}, "energies": {"barrier_from_above_eV": {"r²SCAN+rVV10": 1.74, "HSE06+rVV10": 1.81, "rev-vdW-DF2": 1.77, "RPBE": 1.93}, "binding_energy_eV": {"r²SCAN+rVV10": 0.85, "HSE06+rVV10": 0.88, "rev-vdW-DF2": 0.47, "RPBE": -0.2}, "top_over_the_free_atom_eV": {"r²SCAN+rVV10": 0.89, "HSE06+rVV10": 0.93, "rev-vdW-DF2": 1.3, "RPBE": 2.12}, "deepest_minimum_over_the_solid_metal_eV": {"r²SCAN+rVV10": 2.31}, "top_over_the_solid_metal_eV": {"r²SCAN+rVV10": 4.06}}, "agreement": {"barrier_from_above": "The 4 functionals span 0.19 eV (11% of r²SCAN+rVV10's value), and agree on the sign.", "binding_energy": "The 4 functionals span 1.08 eV (127% of r²SCAN+rVV10's value), and differ in sign.", "top_over_the_free_atom": "The 4 functionals span 1.23 eV (138% of r²SCAN+rVV10's value), and agree on the sign."}, "rates": {"about": "log₁₀ of the passages a second of an atom at the upper landing, by Arrhenius's law with an assumed, and not calculated, attempt frequency of 10¹³ per second. It leaves out getting away on the far side, and the atom's leaving by easier ways.", "at_100_C": {"r²SCAN+rVV10": -10.5, "HSE06+rVV10": -11.4, "rev-vdW-DF2": -10.9, "RPBE": -13.1, "spread_in_decades": 2.6}, "at_400_C": {"r²SCAN+rVV10": 0.0, "HSE06+rVV10": -0.6, "rev-vdW-DF2": -0.3, "RPBE": -1.4, "spread_in_decades": 1.4}}, "landing_from_above": {"height_A": 3.2, "nearest_neighbours_A": {"Se": [2.65, 2.65, 2.65], "W": [3.2]}, "guest_hirshfeld_moment_muB": 0.0, "guest_bader_charge_e": 0.46, "largest_move_of_a_sheet_atom_A": 0.08, "cell_moment_muB": {"r²SCAN+rVV10": 1.0, "HSE06+rVV10": 1.0, "rev-vdW-DF2": 1.0, "RPBE": 1.0}, "about_the_moments": "On the finer k-mesh r²SCAN+rVV10 gives the cell 0.56 μB, so these moments, and the splitting of any levels, come partly from the coarser one.", "highest_filled_and_lowest_empty_level_from_the_upper_vacuum_eV": {"r²SCAN+rVV10": [-4.38, -4.27], "HSE06+rVV10": [-4.48, -4.19]}}, "top_of_the_path": {"height_A": 2.24, "nearest_neighbours_A": {"Se": [2.45, 2.63, 2.63], "W": [2.75]}, "guest_hirshfeld_moment_muB": 0.01, "guest_bader_charge_e": 0.27, "sheet_bonds_opened": ["Se–W from 2.58 to 4.29 Å"], "largest_move_of_a_sheet_atom_A": 1.03, "cell_moment_muB": {"r²SCAN+rVV10": 1.0, "HSE06+rVV10": 1.0, "rev-vdW-DF2": 1.0, "RPBE": 1.0}, "highest_filled_and_lowest_empty_level_from_the_upper_vacuum_eV": {"r²SCAN+rVV10": [-5.18, -4.71], "HSE06+rVV10": [-5.46, -4.59]}, "energy_of_bending_the_sheet_alone_eV": 3.75}, "path": {"about": "From above to below, in r²SCAN+rVV10, without the finer mesh. Energies count from the landing from above, and the images' include the smearing's entropy.", "steps": [{"minimum_eV": 0.0, "height_A": 3.2, "nearest_neighbours_A": {"Se": [2.65, 2.65, 2.65], "W": [3.2]}}, {"hop": "climbed", "top_eV": 1.8, "images_height_A": [3.2, 2.78, 2.52, 2.24, 2.0, 1.32, 0.73, 0.43, 0.01], "images_eV": [0.0, 0.5, 0.98, 1.8, 1.35, 1.2, 1.02, 0.87, 0.87], "images_cell_moment_muB": [1.0, 1.0, 1.0, 1.0, 1.0, 1.0, 1.0, 1.0, 1.0]}, {"minimum_eV": 0.87, "height_A": 0.01, "nearest_neighbours_A": {"Se": [2.6, 2.6, 2.73, 2.74], "W": [2.71, 2.75, 2.88]}}, {"hop": "a copy of another by symmetry", "top_eV": 1.8, "images_height_A": [-0.01, -0.43, -0.73, -1.32, -2.0, -2.24, -2.52, -2.78, -3.2], "images_eV": [0.87, 0.87, 1.02, 1.2, 1.35, 1.8, 0.98, 0.5, 0.0], "images_cell_moment_muB": [1.0, 1.0, 1.0, 1.0, 1.0, 1.0, 1.0, 1.0, 1.0]}, {"minimum_eV": 0.0, "height_A": -3.2, "nearest_neighbours_A": {"Se": [2.65, 2.65, 2.65], "W": [3.2]}}]}, "structures": {"about": "Cartesian positions in Å, from r²SCAN+rVV10, of the guest and of 24 of the sheet's atoms about its way.", "cell": [[15.737, 9.086, 0.0], [-15.737, 9.086, 0.0], [0.0, 0.0, 17.0]], "empty": ["W 5.25 -1.01 0.00", "W 3.50 2.02 0.00", "Se 5.25 1.01 1.60", "Se 5.25 1.01 -1.60", "W 0.00 2.02 0.00", "Se 1.75 1.01 1.60", "Se 1.75 1.01 -1.60", "Se 0.00 4.04 1.60", "Se 0.00 4.04 -1.60", "W 0.00 -4.04 0.00", "Se 1.75 -5.05 1.60", "Se 1.75 -5.05 -1.60", "W -1.75 -1.01 0.00", "Se 0.00 -2.02 1.60", "Se 0.00 -2.02 -1.60", "W 3.50 -4.04 0.00", "W 1.75 -1.01 0.00", "Se 3.50 -2.02 1.60", "Se 3.50 -2.02 -1.60", "Se -3.50 -2.02 1.60", "Se -3.50 -2.02 -1.60", "W -3.50 2.02 0.00", "Se -1.75 1.01 1.60", "Se -1.75 1.01 -1.60"], "landing_from_above": ["Ag 1.75 -1.01 3.22", "W 5.28 -0.99 0.01", "W 3.53 2.04 0.01", "Se 5.27 1.02 1.61", "Se 5.26 1.02 -1.60", "W -0.03 2.04 0.01", "Se 1.75 1.09 1.60", "Se 1.75 1.01 -1.56", "Se -0.01 4.06 1.60", "Se -0.01 4.04 -1.60", "W 0.00 -4.08 0.01", "Se 1.75 -5.07 1.61", "Se 1.75 -5.07 -1.60", "W -1.78 -0.99 0.01", "Se -0.07 -2.06 1.60", "Se 0.00 -2.02 -1.56", "W 3.50 -4.08 0.01", "W 1.75 -1.01 0.02", "Se 3.56 -2.06 1.60", "Se 3.50 -2.02 -1.56", "Se -3.52 -2.02 1.60", "Se -3.50 -2.01 -1.60", "W -3.51 2.03 0.00", "Se -1.77 1.02 1.61", "Se -1.76 1.02 -1.60"], "top_of_the_path": ["Ag 1.50 -1.15 2.41", "W 5.39 -1.17 -0.05", "W 3.43 2.22 -0.05", "Se 5.15 0.96 1.50", "Se 5.18 0.97 -1.60", "W -0.05 2.17 0.01", "Se 1.71 1.36 1.66", "Se 1.70 1.22 -1.65", "Se -0.03 4.18 1.59", "Se -0.03 4.13 -1.63", "W -0.10 -4.12 0.18", "Se 1.78 -5.07 1.65", "Se 1.70 -5.00 -1.51", "W -1.87 -1.06 0.18", "Se -0.60 -2.37 2.07", "Se 0.28 -1.86 -1.01", "W 3.61 -4.16 0.01", "W 2.64 -0.49 -0.01", "Se 3.78 -2.23 1.66", "Se 3.66 -2.16 -1.65", "Se -3.70 -2.07 1.66", "Se -3.49 -2.04 -1.54", "W -3.50 2.00 0.02", "Se -1.75 1.05 1.65", "Se -1.74 0.94 -1.51"]}, "notes_on_the_results": {"doubts": ["The finer k-mesh moved r²SCAN+rVV10's binding energy from 1.00 to 0.85 eV, so it probably depends on the cell's size too. On that mesh the guest leaves a band partly filled, which at this coverage costs an energy that a lone atom wouldn't pay."]}, "run_times": ["relaxation with r²SCAN+rVV10 in our DFT code (3 atoms): 8 s on 8 vCPUs (AMD EPYC).", "starting structures, relaxed by the learned potential PET-MAD-S 1.6 (81 atoms): 40 s on 4 vCPUs (AMD EPYC).", "r²SCAN+rVV10 relaxations in our DFT code, with searches for lower electronic states, 7 runs (81 to 82 atoms): 154 to 1,321 s each on 16 vCPUs (AMD EPYC, AMD EPYC 9755, Intel Xeon).", "a search for resting places and paths, by the learned potential PET-MAD-S 1.6 (82 atoms): 819 s on 8 vCPUs (Intel Xeon).", "r²SCAN+rVV10 climbing elastic band in our DFT code, with a search for lower electronic states at its top (82 atoms): 3,027 s on 16 vCPUs (AMD EPYC).", "single points in our DFT code, with searches for lower electronic states, by r²SCAN+rVV10, rev-vdW-DF2, RPBE, 5 runs (1 to 82 atoms): 30 to 3,297 s each on 16 vCPUs (AMD EPYC, AMD EPYC 9755, Intel Xeon).", "HSE06+rVV10 single point in our DFT code, started from r²SCAN+rVV10's, with searches for lower electronic states, 2 runs (82 atoms): 8,424 to 8,950 s each on 16 vCPUs (Intel Xeon).", "single points in our DFT code, with searches for lower electronic states, by r²SCAN+rVV10 (81 atoms): 1,263 s on 16 vCPUs (Intel Xeon).", "HSE06+rVV10 single point in our DFT code, started from r²SCAN+rVV10's, with searches for lower electronic states (1 atoms): 14 s on one H100.", "HSE06+rVV10 single point in our DFT code, started from r²SCAN+rVV10's, with searches for lower electronic states (81 atoms): 50 s on one H200.", "r²SCAN+rVV10 relaxation of the solid metal in our DFT code (1 atoms): 7 s on 8 vCPUs (AMD EPYC)."]}